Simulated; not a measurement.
{"formula": "SbP4O12", "space_group": "P-1", "property": "band gap", "method": {"name": "HSE06, without phonons or spin–orbit coupling, but for the values that name the coupling", "program": "dft", "known_error": "In our tests on 31 oxides and halides of Zn, Cd, Ga, In, Ge, Sn or Sb, HSE06's gap was nearly always narrower than the measured one, by 0.55 eV on average."}, "notes": ["The change that spin–orbit coupling makes to the gap is from HSE06 made self-consistent with it.", "Coordinates of k are in the reciprocal axes of the conventional cell."], "caution": "The crystal's structure or ground state is in some doubt; see the notes after the results.", "values": {"band_gap_eV": 3.59, "gap_type": "indirect", "valence_top_at": "zone-boundary point k = (0, 0.5, −0.5)", "conduction_bottom_at": "zone-boundary point k = (0, 0.5, 0)", "least_direct_gap_eV": 3.64, "least_direct_gap_at": "zone-boundary point k = (0, 0.5, 0)", "band_gap_with_spin_orbit_eV": 3.58, "least_direct_gap_with_spin_orbit_eV": 3.63}, "structure": {"cell": {"a": 7.101, "b": 7.734, "c": 9.941, "alpha": 94.49, "beta": 108.07, "gamma": 112.7}, "sites": [["Sb", "1a", 0, 0, 0], ["Sb", "1g", 0, 0.5, 0.5], ["P", "2i", -0.0284, 0.3405, 0.8041], ["P", "2i", 0.28, 0.7133, 0.0077], ["P", "2i", 0.2883, 0.2581, 0.5401], ["P", "2i", 0.4825, 0.3264, 0.3158], ["O", "2i", -0.027, 0.1494, 0.8088], ["O", "2i", 0.0914, 0.6283, 0.3522], ["O", "2i", 0.1222, 0.7916, 0.9309], ["O", "2i", 0.1087, 0.3162, 0.4515], ["O", "2i", 0.2013, 0.6327, 0.1401], ["O", "2i", 0.2368, 0.1054, 0.6159], ["O", "2i", 0.2027, 0.5055, 0.9012], ["O", "2i", 0.2889, 0.6696, 0.6503], ["O", "2i", 0.3296, 0.2346, 0.1657], ["O", "2i", 0.3939, 0.2193, 0.4276], ["O", "2i", 0.4862, 0.4607, 0.6431], ["O", "2i", 0.5173, 0.8151, 0.061]], "relaxed_in": "r²SCAN", "starting_structure": "a calculated one from the Materials Project"}, "ground_state": {"method": "r²SCAN", "program": "dft", "energy_above_hull_meV_per_atom": 48, "band_gap_eV": 2.7, "band_gap_with_spin_orbit_eV": 2.7, "magnetic_order": "none"}, "notes_on_the_results": {"notes": ["The remaining notes are on the crystal's structure and ground state.", "The crystal's relaxation moved far from the starting structure.", "Another structure of this formula, one from the Materials Project in space group C2/c, lies 6 meV per atom below the crystal."]}, "run_times": {"this_property": ["HSE06 single point with band energies (34 atoms, 24 k-points, bands at 4 k-points): 31 s on 32 vCPUs (AMD EPYC).", "HSE06 single point with band energies (34 atoms, 12 k-points, bands at 1 k-point): 26 s on 16 vCPUs (AMD EPYC).", "HSE06+SOC single point with band energies (34 atoms, 12 k-points, bands at 1 k-point): 79 s on 32 vCPUs (AMD EPYC).", "Together these used 66 vCPU-minutes."]}}